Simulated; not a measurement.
{"formula": "Ti4Ni2O", "space_group": "Fd-3m", "property": "relaxed structure and ground state", "method": {"name": "r²SCAN", "program": "VASP 6.6.1", "in_general": "The crystal is relaxed with density functional theory in VASP, a plane-wave PAW code, using r²SCAN, a meta-GGA functional, with spin. DFT starts from a learned potential's guess (PET-MAD or PET-OMat) where that lies near the starting structure, and from the starting structure too where the guess goes far. A few collinear magnetic orders are tried wherever a moment survives, and the relaxation keeps the starting symmetry unless such an order lowers it. All this is at 0 K, for perfectly ordered crystals, without zero-point energy, spin–orbit coupling, a Hubbard U or long-range dispersion forces. VASP gives the energies, forces and stresses, and our own optimiser moves the atoms and the cell, with the stress corrected for the finite cutoff.", "caveats": ["In our tests r²SCAN made most magnetic metals' net moments too large, a few by over half. A weak moment can be several times too large, and even a large one may not be real."]}, "notes": ["In our tests r²SCAN made most magnetic metals' net moments too large, a few by over half. A weak moment can be several times too large, and even a large one may not be real."], "values": {"volume_Å3_per_atom": 12.82, "density_g_per_cm3": 6.01, "formation_energy_eV_per_atom": -1.152, "cohesive_energy_eV_per_atom": 5.54, "band_gap_eV": 0.0, "magnetic_order": "ferromagnetic", "net_spin_moment_μB_per_formula_unit": 3.03, "largest_atomic_spin_moment_μB": 0.45}, "structure": {"origin_choice": 2, "cell": {"a": 11.283}, "sites": [["Ti", "16c", 0, 0, 0], ["Ti", "48f", 0.4416, 0.125, 0.125], ["Ni", "32e", 0.2069, 0.2069, 0.2069], ["O", "16d", 0.5, 0.5, 0.5]], "relaxed_in": "r²SCAN", "starting_structure": "a measured one from the Crystallography Open Database", "before_relaxation": {"space_group": "Fd-3m", "origin_choice": 2, "cell": {"a": 11.328}, "sites": [["Ti", "16c", 0, 0, 0], ["Ti", "48f", 0.437, 0.125, 0.125], ["Ni", "32e", 0.209, 0.209, 0.209], ["O", "16d", 0.5, 0.5, 0.5]]}}, "measured": ["Measured at an unlisted temperature: a = 11.328 Å (Transactions of the Metallurgical Society of AIME 227, 674, 1963; COD 1527849). The relaxed volume is 1.2% smaller. In the measured cell, the relaxed fractional coordinates put every atom within 0.06 Å of its measured place."], "notes_on_the_results": {"notes": ["Relaxed Ti₄Ni₂O: space group Fd-3m, 28 atoms in the primitive cell, 12.82 Å³ per atom, 6.01 g/cm³", "Neighbours: Ti1 has 6 Ni at 2.43 Å and 6 Ti at 2.94 Å [icosahedron]. Ti2 has 2 O at 2.10 Å (143° apart), 4 Ni (2 at 2.69 and 2 at 2.95 Å) and 10 Ti (4 at 2.93, 2 at 2.94 and 4 at 3.01 Å). Ni has 9 Ti (3 at 2.43, 3 at 2.69 and 3 at 2.95 Å) and 3 Ni at 2.61 Å. O has 6 Ti at 2.10 Å [OTi₆ octahedron].", "Formation energy: −1.152 eV per atom, from ω-Ti (space group P6/mmm, lower in r²SCAN than its usual form), ferromagnetic fcc Ni (space group Fm-3m) and O₂ molecules.", "Magnetism: undecided, since a search that included doubled cells couldn't be completed, and an order in one may lie lower. The results here are for the lowest order that was found without doubling the cell, which is ferromagnetic, with a net moment of 3.03 μB per formula unit (μ₀M = 0.393 T). The pairs that O bridges at over 140° are Ti–O–Ti at 4.20 Å (180°). The moments within atomic spheres, whose radii are about 0.4 of each atom's shortest bond and so grow with it, are Ti1 0.08, Ti2 0.45, Ni 0.41 μB.", "This is the lowest state found from five collinear starts (one more did not converge). On the structure relaxed from parallel spins, rougher runs with fewer k-points give the states these energies in meV per magnetic atom, by the share of pairs that are opposed: parallel, 0; all of Ti2–Ti2 at 3.01 Å and all at 4.20 Å (0.3 μB on Ti and 0.1 μB on Ni), +15.4; no moments, +37. With each relaxed and with the full k-points, the best other state (all of Ni–Ti2 at 2.95 Å, all of Ti2–Ti2 at 3.01 Å and all at 4.20 Å) lies 9.4 meV per magnetic atom higher. The atoms that count as magnetic here are 3/4 of the Ti and all of the Ni.", "Band gap (r²SCAN): none, so it is a metal. The density of states at the Fermi level, averaged over about 0.1 eV, is 0.65 per eV per atom. Its spin polarisation is 40%, in favour of the majority spin."]}, "run_times": {"this_calculation": ["VASP, r²SCAN single point, 6 runs (28 atoms, light settings): from 20 min (16 k-points, spin-polarised) to 4.2 h (4×4×4 k-mesh, spin-polarised) on 4 vCPUs, summing to 13 h.", "VASP, r²SCAN single point, 3 runs (28 atoms, 5×5×5 k-mesh, spin-polarised): 89 min to 4.2 h each on 16 vCPUs, summing to 7.2 h.", "The learned potential PET-OMat, finite-difference Hessian to precondition DFT's relaxation, 2 runs (28 atoms): 10 to 11 s each on 4 vCPUs (AMD EPYC).", "VASP, r²SCAN relaxation, 3 runs (28 atoms, 4×4×4 k-mesh, spin-polarised): from 2.5 h (4 steps) to 3.5 h (7 steps) on 16 vCPUs, summing to 8.6 h.", "VASP, r²SCAN single point, unfinished (56 atoms, 32 k-points, spin-polarised, light settings): 6.0 h on 16 vCPUs (AMD EPYC).", "VASP, r²SCAN single point with band energies (28 atoms, 5×5×5 k-mesh, bands at 32 k-points, spin-polarised): 2.8 h on 16 vCPUs (AMD EPYC).", "Together these used 448 vCPU-hours."]}}